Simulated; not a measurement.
{"what": "The least recoil energy that knocks TiCl off a surface, as in sputtering and in the ion step of plasma atomic layer etching", "surface": "bare TiN(100), then modified (added Cl: 6 in the cell, or 8.4 per nm²)", "kick": "It's given to the group TiCl, led by its Ti, along the outward normal. All its atoms get the same velocity, whereas a real collision usually hits one. Of a recoil of the Ti alone, only 57% would be the motion of the group as a whole, so its threshold could be quite different.", "series": "Other records change the material, its ending, the modifier, its coverage, the kicked atoms or the angle.", "method": "Born–Oppenheimer molecular dynamics in plane-wave PAW DFT, with r²SCAN in VASP, a cutoff of 400 eV and no dipole correction. It has a shifted 2×2 mesh, Gaussian smearing of 0.2 eV, whose free energy it follows, and the PAW files Cl, N and Ti_pv.", "search": "The kicked atoms are given one common velocity, and the rest start still, at 0 K. Velocity Verlet moves them on VASP's forces, with no thermostat and a time step that keeps each move under about 0.1 Å. As bonds stretch, the electrons are solved again from spin-polarised starts, and a lower state is taken. A trial near the threshold then goes back to about where that state became the lower. The energy that it still gains is added to the outward motion of the kicked atoms and their ligands. A trial ends once the leading atom has turned back, or has come clear, with whatever it carries, by 2.5 Å more than the covalent radii's sum and at least 4 Å, or by 0.8 Å less once it's over the whole slab and pulled by under 0.2 eV/Å. One that does neither in 1.6 ps or 700 steps, or that nears the slab's next image, counts as not leaving. One that is clear counts as leaving if it has energy to spare. That is its kinetic energy along the normal, less the binding that remains and the numerical drift of the total energy, of which a hot molecule, or one with atoms that weren't kicked, is charged only its rise's share. The binding comes from the slab and the fragment calculated apart, each neutral and as it stands. Kicks are tried until one that takes it off and one that doesn't lie within 6%. That assumes that a stronger kick never does less, which can fail where the atom runs into others or can take them with it. Where that seemed likely, a weaker kick was tried too.", "limits": "This is one site and one direction, and counts only the first flight. What leaves is taken to be neutral, and the electrons stay in their lowest state that was found. Their total spin is free to change, which a real flight may be too quick for, and would then cost more. There are no vibrations, which would spread the threshold, and no spin–orbit coupling, which would lower it for a heavy open-shell atom. It isn't the ion energy at which sputtering begins, since an ion passes on only part of its energy, and that has to be turned outwards.", "check_against_measurements": "Three thresholds in r²SCAN were checked against electron-beam damage. A threshold's largest part is the energy to free an atom, which was checked by 24 elements' cohesive energies, without zero-point or spin–orbit terms. In r²SCAN those are a mean of 0.36 eV (6%) off, and the differences between elements 0.51 eV (25%), of which 94% have the right sign. The three thresholds meet the marks that were set beforehand, and those differences miss theirs, of 20%. Neither check has a surface of this sort, so it's unchecked.", "slab": "Ti₃₂Cl₆N₃₂, over 71 Å². The slab was cut from the bulk crystal, with 4 atomic layers. The lowest 2 are held at the bulk's places. The modified layer is the lowest, in r²SCAN+rVV10 in our DFT code, of those that learned potentials proposed after 6,314 trial structures. A plasma leaves a layer that is less ordered, and often thicker. Its lattice is r²SCAN+rVV10's, from our DFT code. Its free atoms were relaxed in r²SCAN in VASP, to a largest force of 0.04 eV/Å.", "threshold_in_r²SCAN": {"eV": 10.4, "between_eV": [10.41, 10.87], "found": "where the spare energy vanishes, by interpolation", "the_Ti_leaves_just_above_it_as": "TiCl", "ratio_to_the_frozen_removal_energy": 1.32}, "the_kicked_atoms": {"about": "In r²SCAN, before the kick. Bonds are judged by distance, up to 1.25 times the covalent radii's sum, but none is counted between a compound's cations, and only one for an H on a non-metal. Bader's charges scatter by about 0.1 e between like atoms.", "kicked_mass_Da": 83.3, "depth_of_the_Ti_under_the_highest_atom_Å": 2.21, "bonds_to_the_rest_Å": {"Ti–N": [2.12, 2.12, 2.14, 2.14, 2.3]}, "bonds_within_the_group_Å": {"Ti–Cl": [2.21]}, "Bader_charges_e": {"the_kicked_Ti": 1.93, "the_whole_group": 1.44, "mean_of_the_atoms_that_hold_it": {"N": -1.64}}}, "frozen_removal_energy": {"about": "The energy to take the kicked atoms far away with every atom frozen, theirs and the slab's, as single points on the r²SCAN structure. The slab and the free atoms are each neutral, and each the lowest that a few starting spins led to. The other methods start from r²SCAN's electronic states, and only rVV10 has long-range dispersion. Nothing relaxes, so it's more than a desorption energy.", "eV": {"r²SCAN": 7.9, "r²SCAN+rVV10": 8.42, "PBEsol": 8.99, "RPBE": 6.81}, "the_methods": "agree that it costs energy", "spread_eV": 2.18, "spread_%_of_r²SCAN's": 27.6, "moments_in_r²SCAN_μB": {"free TiCl": 3, "the slab that is left": 0.0}}, "trials_in_r²SCAN": [{"kick_eV": 10.41, "outcome": "TiCl comes clear, but would fall back", "after_fs": 249, "steps_calculated": 137, "highest_rise_of_the_group's_centre_Å": 6.28, "kinetic_energy_along_the_normal_eV": 0.48, "binding_that_remains_eV": 0.52, "spare_eV": 0.0, "gained_by_changes_of_spin_state_eV": 0.06, "drift_of_the_total_energy_%_of_the_kick": -0.6}, {"kick_eV": 10.87, "outcome": "TiCl leaves", "after_fs": 231, "steps_calculated": 102, "highest_rise_of_the_group's_centre_Å": 6.62, "kinetic_energy_along_the_normal_eV": 1.09, "spare_eV": 0.55, "drift_of_the_total_energy_%_of_the_kick": -1.9}, {"kick_eV": 11.36, "outcome": "TiCl leaves", "after_fs": 187, "steps_calculated": 87, "highest_rise_of_the_group's_centre_Å": 6.19, "kinetic_energy_along_the_normal_eV": 1.86, "binding_that_remains_eV": 0.51, "spare_eV": 1.54, "drift_of_the_total_energy_%_of_the_kick": -2.2}], "the_slowest_flight_that_left": {"about": "In r²SCAN, after the kick of 10.87 eV. The rise, the kinetic energy and the pull are along the normal, for the centre of mass of the kicked atoms with any ligands that hung on them, less any that have broken away. Their moment is that within the PAW spheres, which hold only part of it.", "columns": ["fs", "rise_Å", "kinetic_energy_eV", "the_cell's_potential_energy_eV", "pull_back_eV_per_Å", "moment_μB"], "rows": [[10.25, 0.51, 10.16, 0.67, 2.4, 0.0], [21.51, 1.03, 8.66, 1.94, 3.11, 0.69], [33.32, 1.54, 7.07, 3.38, 2.96, 1.03], [46.19, 2.04, 6.08, 3.95, 1.2, 1.44], [60.48, 2.56, 5.67, 4.02, 0.55, 1.64], [74.55, 3.07, 5.38, 4.27, 0.82, 1.64], [89.16, 3.57, 4.82, 4.07, 1.4, 1.54], [105.13, 4.08, 3.93, 4.55, 1.9, 1.61], [121.13, 4.53, 2.99, 5.56, 2.08, 1.71], [140.78, 5.0, 2.09, 7.16, 1.62, 1.86], [166.04, 5.51, 1.5, 7.93, 0.73, 1.98], [194.11, 6.01, 1.3, 8.15, 0.33, 1.96], [224.99, 6.53, 1.11, 7.67, 0.28, 2.06]], "hardest_pull_eV_per_Å": 3.26, "at_a_rise_of_Å": 1.2, "as_TiCl_comes_clear": {"angle_from_the_normal_deg": 1, "kinetic_energy_of_its_sideways_motion_eV": 0.0, "kinetic_energy_of_its_rotation_and_vibration_eV": 0.01, "kinetic_energy_of_the_slab_eV": 2.28, "largest_move_of_an_atom_of_the_slab_Å": 0.76}}, "tests_of_the_method": {"The frozen removal energy in r²SCAN on a shifted 4×4 mesh": {"eV": 7.97, "difference_eV": 0.07, "difference_%": 0.9}}, "structure": {"about": "In Å, with atoms counted from 0.", "cell": [[8.449, 0.0, 0.0], [0.0, 8.449, 0.0], [0.0, 0.0, 22.7]], "symbols": ["Ti", "Ti", "Ti", "Ti", "Ti", "Ti", "Ti", "Ti", "N", "N", "N", "N", "N", "N", "N", "N", "Ti", "Ti", "Ti", "Ti", "Ti", "Ti", "Ti", "Ti", "N", "N", "N", "N", "N", "N", "N", "N", "Ti", "Ti", "Ti", "Ti", "Ti", "Ti", "Ti", "Ti", "N", "N", "N", "N", "N", "N", "N", "N", "Ti", "Ti", "Ti", "Ti", "Ti", "Ti", "Ti", "Ti", "N", "N", "N", "N", "N", "N", "N", "N", "Cl", "Cl", "Cl", "Cl", "Cl", "Cl"], "positions": [[2.112, 4.224, 2.0], [4.224, 6.336, 2.0], [2.112, 0.0, 2.0], [4.224, 2.112, 2.0], [6.336, 4.224, 2.0], [0.0, 6.336, 2.0], [6.336, 0.0, 2.0], [0.0, 2.112, 2.0], [4.224, 4.224, 2.0], [6.336, 6.336, 2.0], [4.224, 0.0, 2.0], [6.336, 2.112, 2.0], [0.0, 4.224, 2.0], [2.112, 6.336, 2.0], [0.0, 0.0, 2.0], [2.112, 2.112, 2.0], [4.224, 4.224, 4.112], [6.336, 6.336, 4.112], [4.224, 0.0, 4.112], [6.336, 2.112, 4.112], [0.0, 4.224, 4.112], [2.112, 6.336, 4.112], [0.0, 0.0, 4.112], [2.112, 2.112, 4.112], [6.336, 4.224, 4.112], [0.0, 6.336, 4.112], [6.336, 0.0, 4.112], [0.0, 2.112, 4.112], [2.112, 4.224, 4.112], [4.224, 6.336, 4.112], [2.112, 0.0, 4.112], [4.224, 2.112, 4.112], [6.336, 4.224, 6.284], [0.0, 6.299, 6.269], [6.336, 0.0, 6.243], [0.0, 2.149, 6.269], [2.112, 4.224, 6.284], [4.224, 6.299, 6.269], [2.112, 0.0, 6.242], [4.224, 2.149, 6.269], [0.0, 4.224, 6.283], [2.112, 6.337, 6.28], [0.0, 0.0, 6.248], [2.112, 2.112, 6.28], [4.224, 4.224, 6.283], [6.337, 6.337, 6.28], [4.224, 0.0, 6.248], [6.336, 2.112, 6.28], [0.0, 4.224, 8.583], [2.112, 6.384, 8.595], [0.0, 0.0, 8.264], [2.112, 2.065, 8.595], [4.224, 4.224, 8.583], [6.336, 6.384, 8.595], [4.224, 0.0, 8.264], [6.336, 2.065, 8.595], [2.112, 4.224, 8.346], [4.224, 6.347, 8.34], [2.112, 0.0, 8.277], [4.224, 2.102, 8.34], [6.336, 4.224, 8.346], [0.0, 6.347, 8.34], [6.336, 0.0, 8.277], [0.0, 2.102, 8.34], [2.112, 6.757, 10.786], [-2.112, 1.692, 10.786], [6.337, 6.757, 10.786], [2.112, 1.692, 10.786], [4.224, 4.224, 10.789], [0.0, 4.224, 10.789]], "held_atoms": [0, 1, 2, 3, 4, 5, 6, 7, 8, 9, 10, 11, 12, 13, 14, 15, 16, 17, 18, 19, 20, 21, 22, 23, 24, 25, 26, 27, 28, 29, 30, 31], "kicked_atoms": [48, 69], "direction_of_the_kick": [0, 0, 1], "moves_of_over_0.2_Å_by_the_end_of_the_trial_at_10.87_eV": {"Ti 37": [0.0, -0.05, 0.23], "Ti 39": [0.0, 0.05, 0.23], "Ti 48": [0.03, -0.01, 6.51], "Cl 64": [-0.29, -0.69, 0.14], "Cl 65": [0.28, 0.69, 0.14], "Cl 66": [0.28, -0.69, 0.14], "Cl 67": [-0.29, 0.69, 0.14], "Cl 69": [0.0, 0.0, 6.76]}}, "run_times": ["r²SCAN relaxation in VASP (70 atoms): 1,556 s on 32 vCPUs (Intel Xeon).", "single point in VASP (r²SCAN), 7 runs (68 to 70 atoms): 216 to 1,003 s each on 32 vCPUs (AMD EPYC, Intel Xeon).", "single points of a free atom or molecule in VASP, in several spin states (r²SCAN), 4 runs (2 atoms): 191 to 506 s each on 16 vCPUs (AMD EPYC, Intel Xeon).", "a leg of a r²SCAN trajectory in VASP, 18 runs (70 atoms): 3,566 to 7,583 s each on 32 vCPUs (AMD EPYC, Intel Xeon).", "single points in VASP (r²SCAN, r²SCAN+rVV10, PBEsol, RPBE), 2 runs (68 to 70 atoms): 309 to 337 s each on 32 vCPUs (AMD EPYC, Intel Xeon).", "single points of a free atom or molecule in VASP, in several spin states (r²SCAN, r²SCAN+rVV10, PBEsol, RPBE) (2 atoms): 310 s on 16 vCPUs (AMD EPYC).", "r²SCAN single point in VASP, with Bader's charges by critic2 (70 atoms): 282 s on 32 vCPUs (Intel Xeon)."]}